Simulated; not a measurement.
{"formula": "Ag3Sn", "space_group": "Cmcm", "property": "electric field gradients and quadrupole couplings", "method": {"name": "r²SCAN", "program": "dft", "known_error": "In our tests on 74 crystals, 83 quadrupole couplings of various elements lay typically 10% from the measured ones, and within 25% four times in five, though small ones can be far off."}, "notes": ["Spin–orbit coupling is left out, which can move the gradients at and beside Sn. In our tests it moved some heavy elements' by next to nothing, and Bi's in Bi₂Se₃ by over half.", "The remaining notes are on the crystal's structure and ground state.", "r²SCAN puts grey tin, the reference for Sn, about 0.1 eV per atom too far below white tin, the metal (against the real difference in Mehl et al., arXiv:2010.07168). So a metal's formation energy can be about 0.1 eV too high for each Sn atom, as our fit to measured intermetallics also finds, with a wide scatter. That changes its energy above the hull only where elemental Sn is a competing phase."], "caution": "Some of these results are doubtful; see the notes after them.", "structure": {"cell": {"a": 6.009, "b": 41.705, "c": 4.808}, "sites": [["Ag", "4c", 0, 0.0406, 0.25], ["Ag", "4c", 0, 0.1658, 0.25], ["Ag", "4c", 0, 0.2907, 0.25], ["Ag", "4c", 0, 0.4159, 0.25], ["Ag", "8g", 0.2445, 0.9795, 0.25], ["Ag", "8g", 0.2497, 0.2297, 0.25], ["Ag", "8g", 0.2496, 0.3547, 0.25], ["Ag", "8g", 0.2497, 0.1048, 0.25], ["Sn", "4c", 0, 0.5417, 0.25], ["Sn", "4c", 0, 0.6666, 0.25], ["Sn", "4c", 0, 0.7916, 0.25], ["Sn", "4c", 0, 0.9164, 0.25]], "relaxed_in": "r²SCAN", "starting_structure": "a guess, made by putting other elements into another crystal's structure, and relaxing or resizing it with learned potentials"}, "values": {"sites": null}, "ground_state": {"method": "r²SCAN", "program": "dft", "energy_above_hull_meV_per_atom": 18, "magnetic_order": "none"}, "notes_on_the_results": {"notes": ["The gradients are for atoms at rest. Vzz is the tensor's principal value of largest size, in 10²¹ V/m², and η its asymmetry. A site's number counts its element's sites in the structure's order. None is given as a value, since a gradient at Ag didn't settle.", "The gradient at Ag1 didn't settle, since its Vzz of about +0.36 changes by 0.21 on a coarser mesh of k-points.", "The gradient at Ag2 didn't settle, since its Vzz of about −0.40 changes by 0.32 on a coarser mesh of k-points.", "At Ag3, Vzz = −0.42 along a (towards a neighbouring Sn) and η = 0.70. A coarser mesh of k-points changes it by 10%.", "The gradient at Ag4 didn't settle, since its Vzz of about +0.46 changes by 0.16 on a coarser mesh of k-points.", "The gradient at Ag5 didn't settle, since its Vzz of about −0.39 changes by 0.13 on a coarser mesh of k-points.", "The gradient at Ag6 didn't settle, since its Vzz of about +0.95 changes by 0.27 on a coarser mesh of k-points.", "At Ag7, Vzz = +0.97 at 69° to its shortest bond (to Ag) and η = 0.28. A coarser mesh of k-points changes it by 19%.", "At Ag8, Vzz = +1.11 at 67° to its shortest bond (to Ag) and η = 0.02. A coarser mesh of k-points changes it by 23%.", "By Löwdin's projections, Ag3's d orbitals hold 9.84 electrons, and dxy + dx²−y² − (dxz + dyz)/2 − dz² is +0.01, with z along the axis of Vzz; Ag7's d orbitals hold 9.84 electrons, and dxy + dx²−y² − (dxz + dyz)/2 − dz² is +0.01, with z along the axis of Vzz; Ag8's d orbitals hold 9.84 electrons, and dxy + dx²−y² − (dxz + dyz)/2 − dz² is +0.01, with z along the axis of Vzz. These counts move charge from anions to cations, so they compare only between sites with like neighbours, and to about 0.03 electron. A positive imbalance makes Vzz more positive, but uneven p orbitals, which aren't counted, often outweigh it.", "Vzz at other sites: Sn1 −0.50 (with η = 0.97, so of unsure sign), Sn2 −0.41, Sn3 +0.82, Sn4 +0.64. Vzz at Sn is unsure, since it changes much with the k-points.", "At another element's site that isn't called unsure, a coarser mesh of k-points may change the gradient by up to a quarter, or by 0.04 × 10²¹ V/m² where it is small."]}, "run_times": {"this_property": ["r²SCAN single point with electric field gradients, 2 runs (32 atoms): 35 s (84 k-points) and 59 s (168 k-points) on 16 vCPUs (AMD EPYC).", "r²SCAN single point (32 atoms, 140 k-points): 75 s on 16 vCPUs (AMD EPYC).", "Together these used 45 vCPU-minutes."]}}